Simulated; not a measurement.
{"material": "amorphous TeO₂", "defect": "interstitial N", "method": "These results are calculated by density functional theory, in the hybrid HSE06 unless a key names another functional. The film is modelled by 6 periodic cells, with no surface, which were chosen from 8 for a low energy and a wide gap. First the learned potential PET-MAD-S 1.6 quenched them from the melt at about 50 K/ps, with springs to keep hot anions from pairing. r²SCAN then aged each by keeping whichever of over 100 local disturbances lowered it, and r²SCAN+rVV10 relaxed it to zero stress. Plain r²SCAN then relaxed its atoms once more. Each site is a random hollow of a cell. The film only relaxes about the defect, and isn't melted or annealed with it, so an impurity that was there during growth may be bonded otherwise. The search can move the defect by a bond or more, and to another place at each charge. Our plane-wave PAW DFT code relaxed each charge at fixed volume and spin, first in r²SCAN (500 eV) from distorted starts and from the neighbouring charges' structures, and then in HSE06 (450 eV) from the best of those, at Γ. Spin–orbit coupling and zero-point motion are left out. Charged cells have Kumagai and Oba's correction, and vertical levels that of Gake et al., both in our own code, with the film's dielectric constants from perturbation theory in r²SCAN, at Γ in one to three of its cells. A carrier that is trapped away from the defect gets a point charge of its own, even in a neutral cell. Where such a neutral has one pair and no spin, the defect's point charge is shifted by the dipole of the ions' moves. With a distant carrier the correction is rough, and can be off by more than the error stated below.", "known_error": "In our tests, mostly on vacancies, H and main-group guests in oxides and nitrides, a site's thermodynamic level in HSE06 moved by 0.05 eV in VASP at the same structures (root mean square), by 0.2 in a cell four times as large, and by 0.2 with 60% more starts, which moved a mean of six sites by 0.1. Most hardly moved, and a few by 1 eV or more. Those starts moved HSE06's vertical levels by 0.4 eV, and formation energies in both HSE06 and r²SCAN by 0.2, apart from two sites in Si₃N₄. Where we compared them, HSE06's gaps of such cells lay from about 1.5 eV under measured ones (SiO₂ and AlN) to about 1 over (Nb₂O₅), so whether a level near an edge is in a real film's gap isn't settled.", "check_against_measurements": "In HSE06, eleven vertical levels in amorphous oxides were 0.9 eV from measured absorption, photoemission and detrapping energies (root mean square), which misses our bar of 0.6, though an absorption also has the attraction that these leave out. The error in a change was 1.2 eV, against 2.1 for predicting none. HSE06's thermodynamic levels in two silicate glasses failed against redox potentials in melts: under 80% of pairs were in order, and changes were worse than predicting none. A melt compensates each charge and these cells don't, and the errors follow the defect's charge, by about 1 eV for each unit.", "definitions": "A level is the Fermi level at which two relaxed charges are equal in energy, whatever barrier lies between them. A vertical level keeps the atoms of its first charge, and has no attraction between electron and hole. Each method's edges are its own highest filled and lowest empty levels of the same cell with nothing added. They can be tail states, and they and the film's own traps can lie on the miscoordinated atoms that a fast quench leaves. U is the level at which a charge gains an electron less that at which it loses one. It is given only at sites where every carrier is on or beside the defect, so its mean needn't be the difference of the mean levels. A carrier counts as spread if under about half of it lies in a sphere of 15 atoms' volume. So small a cell can't hold a shallow, hydrogen-like state. A state with no unpaired electron is spin-restricted. Some vertical levels' final states were also tried with two unpaired electrons, of parallel or opposed spins, and the lowest that is on or beside the defect counts. Each method has its own state of each charge, which is the lowest that it found before any correction, except that one with a spread carrier has to be 0.7 eV lower to count, and one with a carrier trapped elsewhere 0.5 eV. Charges that weren't tried can be lower, as the film itself can trap further carriers. A bond is any contact within 0.45 Å of the covalent radii's sum that no third atom bridges at over 80°. But two cations, or two anions, that have two N or O neighbours in common count as bonded only if they share a filled orbital near the gap. Formation energies have the Fermi level at the method's own valence edge, and exchange atoms with N₂ molecules. They leave out what the glass itself gained, where undoing the defect shows a gain. An atom's spin or share is that in its Voronoi cell. Where a state lists contacts between the film's cations, two that have an N or O neighbour in common appear only if they share a filled orbital near the gap. A real bond can be missing from that list.", "charges_tried": ["+1", "0", "−1", "−2", "−3"], "site": "3 of 6", "place_angstrom": [1.31, 4.73, 3.93], "the_host_cells_atoms_by_number_of_bonds_in_r2scan": {"O": {"1": 4, "2": 59, "3": 5}, "Te": {"3": 6, "4": 21, "5": 7}}, "structure_before_relaxing_made_from_the_r2scan_host": {"lattice_angstrom": [[11.689, 0.413, 0.108], [0.408, 12.159, -0.186], [0.103, -0.189, 11.283]], "positions_angstrom": {"O1": [3.26, 4.94, 6.33], "O2": [4.18, 8.96, 10.59], "O3": [10.74, 4.18, 10.02], "O4": [5.55, 7.62, 1.23], "O5": [5.64, 3.93, 7.05], "O6": [0.35, 11.66, 9.03], "O7": [6.47, 4.13, 11.32], "O8": [8.82, 3.0, 3.57], "O9": [9.01, 12.42, 3.95], "O10": [1.46, 7.11, 0.15], "O11": [7.77, 5.45, 6.95], "O12": [10.88, 8.06, 4.29], "O13": [7.81, 9.71, 9.44], "O14": [1.95, 4.43, 10.61], "O15": [10.85, 7.01, 6.99], "O16": [8.89, 3.19, 0.95], "O17": [8.99, 0.51, 8.38], "O18": [0.44, 1.87, 5.2], "O19": [8.43, 5.95, 0.67], "O20": [6.99, 1.53, 10.5], "O21": [9.34, 10.75, 6.12], "O22": [8.94, 6.04, 4.64], "O23": [3.32, 7.07, 8.17], "O24": [5.22, 1.36, 7.02], "O25": [9.99, 0.0, 0.33], "O26": [1.69, 9.09, 3.88], "O27": [10.62, 7.76, 0.66], "O28": [4.15, 11.23, 5.41], "O29": [8.18, 9.56, 4.22], "O30": [6.61, 2.47, 1.99], "O31": [1.73, 1.72, 9.94], "O32": [3.09, 8.32, 1.69], "O33": [6.19, 5.41, 9.15], "O34": [1.6, 1.04, 2.68], "O35": [4.72, 3.92, 3.41], "O36": [8.31, 3.49, 9.14], "O37": [-0.43, -0.4, 6.59], "O38": [5.25, 12.32, 0.53], "O39": [4.53, 6.67, 3.9], "O40": [9.64, 10.31, 2.04], "O41": [8.12, 8.68, 0.53], "O42": [9.12, 7.38, 9.28], "O43": [6.41, 10.2, 6.38], "O44": [9.87, 3.98, 5.93], "O45": [3.16, 2.78, 8.02], "O46": [11.67, 6.57, 9.51], "O47": [6.04, 2.11, 4.54], "O48": [1.32, 6.47, 2.78], "O49": [2.12, 3.72, 2.27], "O50": [3.59, 11.19, 2.5], "O51": [4.33, 10.13, 8.07], "O52": [3.75, 5.55, 1.47], "O53": [4.48, 1.19, 9.74], "O54": [6.17, 12.07, 3.06], "O55": [6.7, 7.77, 7.94], "O56": [3.46, 1.34, 4.48], "O57": [1.02, 9.96, -0.29], "O58": [2.28, 9.59, 6.5], "O59": [5.37, 9.34, 3.53], "O60": [10.89, 2.61, 7.91], "O61": [13.44, 7.4, 5.84], "O62": [10.43, 5.86, 2.52], "O63": [10.73, 1.4, 2.59], "O64": [6.58, 7.69, 5.28], "O65": [7.82, 2.35, 6.4], "O66": [0.48, 2.58, 0.81], "O67": [7.73, 11.53, 0.38], "O68": [3.0, 11.38, 9.91], "Te69": [7.51, 4.32, 1.57], "Te70": [2.09, 5.96, 7.38], "Te71": [4.98, 1.97, 2.93], "Te72": [4.38, 9.57, 6.23], "Te73": [6.7, 0.92, 5.91], "Te74": [9.26, 10.42, 0.15], "Te75": [0.16, 5.71, -0.1], "Te76": [0.6, 11.78, -0.38], "Te77": [10.84, 6.19, 4.36], "Te78": [8.11, 4.29, 5.34], "Te79": [9.74, 10.68, 4.1], "Te80": [10.57, 11.31, 7.82], "Te81": [9.13, 7.36, 1.74], "Te82": [5.95, 5.99, 7.35], "Te83": [7.79, 8.96, 6.11], "Te84": [2.77, 12.04, 4.05], "Te85": [2.89, 9.55, 9.37], "Te86": [10.13, 6.02, 8.36], "Te87": [2.26, 3.03, 0.23], "Te88": [6.46, 3.32, 9.58], "Te89": [9.98, 2.54, 9.64], "Te90": [4.12, 3.04, 6.4], "Te91": [8.81, 1.54, 2.38], "Te92": [10.5, 1.92, 6.14], "Te93": [3.95, 7.2, 0.35], "Te94": [7.35, 7.98, 9.83], "Te95": [6.05, 7.59, 3.32], "Te96": [1.2, 8.15, 1.98], "Te97": [6.43, 12.06, 10.26], "Te98": [5.39, 10.77, 1.97], "Te99": [0.35, 2.43, 2.8], "Te100": [0.9, 8.7, 5.53], "Te101": [2.93, 0.85, 8.75], "Te102": [3.2, 5.15, 3.25], "N103": [1.31, 4.73, 3.93]}}, "gap_in_hse06_ev": 3.94, "gap_in_r2scan_ev": 3.1, "levels": [{"charges": "+1/0", "above_valence_edge_in_hse06_ev": 2.16, "below_conduction_edge_in_hse06_ev": 1.78, "above_valence_edge_in_r2scan_ev": 1.65}, {"charges": "0/−1", "above_valence_edge_in_hse06_ev": 1.54, "below_conduction_edge_in_hse06_ev": 2.4, "above_valence_edge_in_r2scan_ev": 1.09}, {"charges": "−1/−2", "above_valence_edge_in_hse06_ev": 3.04, "below_conduction_edge_in_hse06_ev": 0.9, "above_valence_edge_in_r2scan_ev": 2.42, "notes_on_hse06": ["Here the spin changes on the atoms beside the N, and hardly on the N itself."]}, {"charges": "−2/−3", "above_valence_edge_in_hse06_ev": 1.49, "below_conduction_edge_in_hse06_ev": 2.45, "above_valence_edge_in_r2scan_ev": 1.04, "notes_on_hse06": ["Here the spin changes on the atoms beside the N, and hardly on the N itself."]}, {"charges": "+1/−1", "above_valence_edge_in_hse06_ev": 1.85, "below_conduction_edge_in_hse06_ev": 2.09, "above_valence_edge_in_r2scan_ev": 1.37}, {"charges": "−1/−3", "above_valence_edge_in_hse06_ev": 2.27, "below_conduction_edge_in_hse06_ev": 1.67, "above_valence_edge_in_r2scan_ev": 1.73}], "vertical_levels": [{"from_charge": "+1", "to_charge": "0", "above_valence_edge_in_hse06_ev": 3.22, "below_conduction_edge_in_hse06_ev": 0.72}, {"from_charge": "0", "to_charge": "+1", "above_valence_edge_in_hse06_ev": 0.48, "below_conduction_edge_in_hse06_ev": 3.46}, {"from_charge": "0", "to_charge": "−1", "above_valence_edge_in_hse06_ev": 4.02, "below_conduction_edge_in_hse06_ev": -0.08, "notes_on_hse06": ["Here it lies within the conduction band."]}, {"from_charge": "−1", "to_charge": "0", "above_valence_edge_in_hse06_ev": 0.06, "below_conduction_edge_in_hse06_ev": 3.88}, {"from_charge": "−2", "to_charge": "−1", "above_valence_edge_in_hse06_ev": 1.43, "below_conduction_edge_in_hse06_ev": 2.51}, {"from_charge": "−2", "to_charge": "−3", "above_valence_edge_in_hse06_ev": 3.22, "below_conduction_edge_in_hse06_ev": 0.72}, {"from_charge": "−3", "to_charge": "−2", "above_valence_edge_in_hse06_ev": 0.37, "below_conduction_edge_in_hse06_ev": 3.58}], "u_by_charge_in_hse06_ev": {"0": -0.62, "−1": 1.5, "−2": -1.55}, "gained_by_the_glass_itself_in_hse06_ev": 0.09, "states_in_hse06": [{"charge": "+1", "unpaired_electrons": 0, "carriers": "on or beside the defect", "lowest_of_the_charges_tried_at_fermi_levels": "below 1.85 eV", "formation_energy_in_hse06_ev": 1.16, "formation_energy_in_r2scan_ev": 1.42, "correction_included_in_hse06_ev": 0.1, "bonds_of_the_added_N": "O at 1.14, Te at 2.35 Å", "new_bonds_between_anions": ["O1–N103 at 1.14 Å"], "unpaired_electrons_tried_in_either_method": [0, 2], "starts": {"HSE06": 1, "r²SCAN": 30}, "largest_force_ev_per_angstrom": 0.016, "relaxed_positions_of_atoms_that_moved_over_0.15_angstrom": {"O1": [0.91, 3.89, 7.87], "O2": [4.48, 9.02, 10.53], "O3": [9.64, 4.21, 9.62], "O5": [3.95, 4.51, 7.67], "O6": [0.02, 11.85, 9.12], "O7": [6.77, 4.06, 11.12], "O8": [8.54, 3.8, 3.35], "O9": [8.55, 12.41, 4.25], "O11": [8.2, 5.13, 7.21], "O12": [11.15, 8.23, 4.23], "O13": [8.03, 9.34, 9.68], "O15": [11.13, 7.34, 6.99], "O17": [8.79, 0.5, 8.27], "O19": [8.66, 5.8, 0.97], "O20": [6.57, 1.38, 10.47], "O21": [9.27, 10.64, 6.25], "O22": [9.23, 6.31, 4.92], "O23": [3.88, 7.2, 8.24], "O24": [5.48, 2.34, 6.93], "O25": [9.78, 0.58, 0.4], "O26": [1.83, 9.25, 3.76], "O28": [4.33, 11.46, 5.45], "O29": [8.21, 9.44, 4.31], "O30": [6.57, 2.41, 1.86], "O32": [3.11, 8.47, 1.56], "O33": [6.0, 5.32, 9.1], "O35": [4.8, 3.94, 3.21], "O36": [7.65, 2.85, 8.64], "O38": [4.89, 12.25, 0.41], "O40": [9.34, 10.72, 2.17], "O41": [8.15, 8.59, 0.85], "O42": [9.03, 6.88, 9.2], "O44": [10.06, 3.93, 5.49], "O45": [2.76, 2.06, 7.33], "O46": [11.74, 6.37, 9.5], "O47": [6.04, 2.15, 4.39], "O48": [1.6, 6.58, 2.91], "O50": [3.51, 11.29, 2.66], "O53": [4.26, 0.85, 9.32], "O54": [6.06, 12.12, 2.9], "O55": [6.58, 7.71, 8.07], "O56": [3.47, 1.56, 4.51], "O57": [0.26, 9.99, -0.17], "O58": [2.4, 9.86, 6.39], "O60": [10.44, 2.61, 7.72], "O61": [13.49, 7.7, 5.94], "O62": [10.74, 5.92, 2.76], "O63": [10.58, 1.67, 2.81], "O65": [8.02, 2.5, 5.98], "O67": [7.34, 11.33, 0.38], "O68": [2.72, 11.09, 9.87], "Te69": [7.43, 4.24, 1.72], "Te70": [1.12, 6.84, 7.73], "Te72": [4.47, 9.73, 6.09], "Te73": [6.77, 1.15, 5.8], "Te74": [8.88, 10.23, 0.25], "Te76": [0.44, 11.77, -0.37], "Te77": [11.12, 6.38, 4.58], "Te78": [8.26, 4.51, 5.2], "Te79": [9.53, 10.82, 4.13], "Te81": [9.34, 7.21, 1.97], "Te82": [5.23, 6.13, 7.56], "Te84": [2.77, 12.24, 4.17], "Te85": [3.2, 9.33, 9.23], "Te86": [9.77, 5.45, 8.18], "Te88": [6.07, 3.24, 9.63], "Te89": [9.36, 2.26, 9.28], "Te90": [3.88, 3.15, 6.34], "Te91": [8.95, 1.42, 1.88], "Te92": [10.47, 1.95, 5.88], "Te94": [7.36, 7.6, 9.79], "Te97": [6.08, 11.9, 10.18], "Te98": [5.2, 10.8, 1.92], "Te99": [0.42, 2.57, 2.81], "Te100": [1.01, 8.97, 5.42], "Te101": [2.55, 0.54, 8.64], "N103": [1.44, 4.58, 7.15]}}, {"charge": "0", "unpaired_electrons": 1, "carriers": "on or beside the defect", "formation_energy_in_hse06_ev": 3.32, "formation_energy_in_r2scan_ev": 3.06, "bonds_of_the_added_N": "O at 1.24, Te at 2.14 Å", "new_bonds_between_anions": ["O1–N103 at 1.24 Å"], "atoms_with_most_spin": [{"atom": "N103", "spin": 0.57}, {"atom": "O1", "spin": 0.4, "from_the_added_atom_angstrom": 1.2, "bonds": "N at 1.24, Te at 2.46 Å"}], "unpaired_electrons_tried_in_either_method": [1, 3], "starts": {"HSE06": 1, "r²SCAN": 30}, "largest_force_ev_per_angstrom": 0.024, "relaxed_positions_of_atoms_that_moved_over_0.15_angstrom": {"O1": [0.65, 4.14, 7.23], "O2": [4.63, 8.93, 10.46], "O3": [10.44, 4.19, 9.79], "O5": [4.36, 4.35, 7.82], "O6": [0.24, 11.67, 9.14], "O8": [8.7, 3.1, 2.99], "O9": [8.69, 12.43, 4.13], "O11": [7.82, 5.12, 7.01], "O12": [11.16, 8.17, 4.36], "O13": [8.15, 9.34, 9.61], "O14": [1.91, 4.24, 10.7], "O15": [11.37, 7.05, 7.25], "O16": [8.72, 2.93, 0.6], "O18": [0.34, 1.69, 5.05], "O19": [8.71, 5.76, 0.89], "O20": [6.72, 1.41, 10.34], "O22": [9.33, 6.3, 5.15], "O23": [3.95, 7.1, 8.01], "O24": [5.3, 2.05, 6.86], "O25": [9.86, 0.47, 0.35], "O26": [1.81, 9.26, 3.71], "O27": [10.73, 7.64, 0.85], "O28": [4.39, 11.42, 5.4], "O30": [6.45, 2.39, 1.73], "O32": [3.09, 8.45, 1.42], "O35": [4.74, 3.96, 3.18], "O36": [8.14, 3.24, 8.98], "O38": [5.03, 12.33, 0.43], "O40": [9.45, 10.59, 2.14], "O41": [8.22, 8.56, 0.78], "O42": [9.19, 6.85, 9.26], "O44": [10.04, 3.83, 5.51], "O45": [2.65, 2.13, 7.48], "O46": [11.77, 6.3, 9.53], "O47": [6.08, 2.23, 4.31], "O48": [1.52, 6.56, 2.81], "O50": [3.58, 11.31, 2.61], "O51": [4.49, 10.18, 7.96], "O53": [4.29, 0.97, 9.4], "O54": [6.11, 12.15, 2.93], "O56": [3.48, 1.55, 4.56], "O57": [0.4, 9.91, -0.07], "O58": [2.47, 9.81, 6.35], "O60": [10.64, 2.6, 7.76], "O61": [13.54, 7.68, 5.87], "O62": [10.59, 5.82, 2.84], "O63": [10.64, 1.35, 2.73], "O65": [7.88, 2.5, 6.13], "O66": [0.4, 2.48, 0.91], "O67": [7.42, 11.3, 0.35], "O68": [2.99, 11.09, 9.96], "Te69": [7.51, 4.08, 1.65], "Te70": [1.56, 6.76, 7.64], "Te72": [4.55, 9.69, 6.06], "Te73": [6.66, 1.16, 5.74], "Te74": [8.97, 10.23, 0.22], "Te75": [0.21, 5.57, -0.03], "Te76": [0.44, 11.72, -0.27], "Te77": [11.15, 6.31, 4.58], "Te78": [8.27, 4.54, 5.36], "Te79": [9.62, 10.83, 4.09], "Te81": [9.28, 7.17, 1.95], "Te82": [5.48, 6.09, 7.49], "Te84": [2.84, 12.19, 4.15], "Te85": [3.31, 9.38, 9.24], "Te86": [10.33, 5.58, 8.33], "Te87": [2.18, 2.87, 0.37], "Te89": [9.78, 2.37, 9.48], "Te90": [3.78, 3.18, 6.48], "Te91": [8.87, 1.42, 1.92], "Te92": [10.37, 1.86, 6.01], "Te94": [7.51, 7.6, 9.76], "Te97": [6.14, 12.0, 10.14], "Te99": [0.23, 2.36, 2.95], "Te100": [1.05, 8.99, 5.36], "Te101": [2.57, 0.56, 8.74], "N103": [1.73, 4.71, 7.04]}}, {"charge": "−1", "unpaired_electrons": 0, "carriers": "on or beside the defect", "lowest_of_the_charges_tried_at_fermi_levels": "above 1.85 eV and below 2.27 eV", "formation_energy_in_hse06_ev": 4.86, "formation_energy_in_r2scan_ev": 4.16, "correction_included_in_hse06_ev": -0.01, "bonds_of_the_added_N": "Te at 1.92, Te at 1.98, Te at 2.32 Å", "other_minima": [{"uncorrected_energy_over_this_in_hse06_ev": 0.27, "unpaired_electrons": 0}], "unpaired_electrons_tried_in_either_method": [0, 2], "starts": {"HSE06": 2, "r²SCAN": 38}, "largest_force_ev_per_angstrom": 0.021, "relaxed_positions_of_atoms_that_moved_over_0.15_angstrom": {"O1": [2.31, 4.41, 5.97], "O2": [4.38, 8.96, 10.61], "O3": [10.47, 4.52, 9.19], "O5": [4.34, 4.44, 7.71], "O7": [6.64, 4.01, 11.23], "O8": [8.49, 3.77, 3.42], "O9": [8.68, 12.5, 4.14], "O10": [1.34, 7.0, 0.41], "O11": [8.77, 5.32, 7.17], "O12": [11.36, 7.92, 4.61], "O13": [8.15, 9.25, 9.8], "O14": [1.76, 4.41, 10.54], "O15": [9.95, 7.91, 7.59], "O17": [9.09, 0.79, 8.35], "O18": [0.57, 1.64, 5.0], "O19": [8.54, 5.88, 1.2], "O20": [6.75, 1.4, 10.39], "O21": [9.2, 10.83, 6.33], "O22": [9.42, 6.1, 4.68], "O23": [4.08, 7.15, 8.23], "O24": [5.56, 2.07, 7.07], "O25": [9.92, 0.64, 0.22], "O26": [1.78, 9.1, 4.05], "O27": [10.43, 7.82, 0.61], "O28": [4.18, 11.4, 5.54], "O30": [6.65, 2.27, 1.92], "O35": [4.9, 3.83, 3.13], "O36": [8.13, 3.23, 8.89], "O37": [-0.48, -0.55, 6.6], "O38": [5.06, 12.29, 0.45], "O39": [4.7, 6.56, 3.88], "O40": [9.56, 10.79, 2.18], "O41": [8.04, 8.75, 1.07], "O42": [8.91, 6.49, 9.68], "O44": [10.19, 3.73, 5.31], "O45": [2.83, 2.23, 7.48], "O46": [11.65, 6.81, 9.45], "O48": [1.75, 6.48, 3.1], "O51": [4.48, 10.1, 8.09], "O53": [4.32, 0.91, 9.43], "O55": [6.77, 7.72, 8.13], "O57": [0.39, 9.96, -0.14], "O58": [2.43, 9.65, 6.63], "O60": [10.92, 2.58, 7.55], "O61": [13.66, 7.49, 6.19], "O62": [10.93, 6.19, 2.55], "O63": [10.6, 1.62, 2.71], "O65": [8.1, 2.47, 6.14], "O67": [7.55, 11.43, 0.32], "O68": [2.77, 11.06, 9.87], "Te69": [7.4, 4.16, 1.83], "Te70": [1.66, 5.56, 7.28], "Te71": [5.06, 1.83, 2.87], "Te72": [4.46, 9.68, 6.16], "Te73": [6.84, 1.12, 5.92], "Te74": [8.96, 10.16, 0.23], "Te75": [-0.07, 5.88, -0.2], "Te77": [11.33, 6.04, 4.52], "Te78": [8.43, 4.48, 5.3], "Te79": [9.64, 10.92, 4.1], "Te81": [9.35, 7.29, 2.09], "Te82": [5.49, 6.17, 7.57], "Te83": [7.88, 9.06, 6.18], "Te84": [2.71, 12.18, 4.1], "Te85": [3.17, 9.28, 9.23], "Te86": [10.12, 6.2, 8.15], "Te89": [9.92, 2.63, 9.18], "Te90": [4.01, 3.16, 6.37], "Te91": [9.01, 1.34, 1.71], "Te92": [10.55, 1.82, 5.83], "Te94": [7.37, 7.53, 9.92], "Te96": [1.25, 8.04, 2.25], "Te97": [6.22, 11.95, 10.2], "Te100": [1.01, 8.7, 5.72], "Te101": [2.67, 0.62, 8.61], "Te102": [3.4, 5.04, 3.2], "N103": [-0.16, 5.38, 6.71]}}, {"charge": "−2", "unpaired_electrons": 1, "carriers": "on or beside the defect", "formation_energy_in_hse06_ev": 7.91, "formation_energy_in_r2scan_ev": 6.57, "correction_included_in_hse06_ev": 0.13, "bonds_of_the_added_N": "Te at 1.92, Te at 2.05, Te at 2.20 Å", "atoms_with_most_spin": [{"atom": "Te86", "spin": 0.26, "from_the_added_atom_angstrom": 2.0, "bonds": "O at 1.82, O at 1.92, N at 2.05, O at 2.07, O at 2.36 Å"}, {"atom": "N103", "spin": 0.12}, {"atom": "O46", "spin": 0.1, "from_the_added_atom_angstrom": 3.0, "bonds": "Te at 1.85, Te at 2.36 Å"}], "unpaired_electrons_tried_in_either_method": [1], "starts": {"HSE06": 1, "r²SCAN": 31}, "largest_force_ev_per_angstrom": 0.037, "relaxed_positions_of_atoms_that_moved_over_0.15_angstrom": {"O1": [2.31, 4.42, 5.96], "O2": [4.37, 8.98, 10.62], "O3": [10.66, 4.4, 9.53], "O5": [4.37, 4.43, 7.73], "O7": [6.64, 4.05, 11.25], "O8": [8.56, 3.77, 3.42], "O9": [8.74, 12.48, 4.14], "O10": [1.43, 7.02, 0.48], "O11": [8.71, 5.48, 7.11], "O12": [11.42, 7.94, 4.6], "O13": [8.02, 9.42, 9.76], "O15": [10.0, 8.12, 7.5], "O17": [9.0, 0.64, 8.27], "O18": [0.49, 1.61, 5.03], "O19": [8.64, 5.82, 1.18], "O20": [6.78, 1.45, 10.41], "O21": [9.22, 10.73, 6.22], "O22": [9.46, 6.12, 4.63], "O23": [4.06, 7.14, 8.27], "O24": [5.5, 1.98, 7.08], "O25": [9.92, 0.59, 0.27], "O26": [1.83, 9.14, 4.09], "O27": [10.49, 7.86, 0.58], "O28": [4.21, 11.41, 5.53], "O30": [6.67, 2.29, 1.94], "O35": [4.92, 3.83, 3.13], "O36": [8.25, 3.33, 8.98], "O37": [-0.49, -0.55, 6.6], "O38": [5.08, 12.33, 0.48], "O39": [4.71, 6.56, 3.86], "O40": [9.52, 10.76, 2.13], "O41": [8.04, 8.75, 0.96], "O42": [8.85, 6.73, 9.71], "O44": [10.18, 3.76, 5.4], "O45": [2.79, 2.27, 7.5], "O46": [11.91, 6.94, 9.48], "O48": [1.81, 6.51, 3.16], "O51": [4.51, 10.11, 8.1], "O53": [4.31, 0.98, 9.49], "O55": [6.71, 7.78, 8.11], "O56": [3.38, 1.49, 4.53], "O57": [0.46, 9.96, -0.02], "O58": [2.45, 9.7, 6.66], "O60": [10.93, 2.58, 7.66], "O61": [13.73, 7.54, 6.24], "O62": [11.0, 6.26, 2.52], "O63": [10.59, 1.59, 2.75], "O65": [8.02, 2.55, 6.2], "O67": [7.57, 11.51, 0.34], "O68": [2.78, 11.07, 9.88], "Te69": [7.46, 4.18, 1.84], "Te70": [1.65, 5.58, 7.28], "Te71": [5.08, 1.85, 2.89], "Te72": [4.48, 9.7, 6.18], "Te73": [6.84, 1.14, 5.97], "Te74": [8.96, 10.2, 0.2], "Te75": [0.03, 5.92, -0.25], "Te77": [11.38, 6.05, 4.54], "Te78": [8.45, 4.53, 5.29], "Te79": [9.64, 10.88, 4.09], "Te81": [9.41, 7.28, 2.03], "Te82": [5.5, 6.21, 7.59], "Te84": [2.72, 12.17, 4.13], "Te85": [3.18, 9.3, 9.24], "Te86": [10.08, 6.41, 8.08], "Te89": [10.03, 2.69, 9.38], "Te90": [4.0, 3.17, 6.39], "Te91": [8.99, 1.3, 1.75], "Te92": [10.51, 1.81, 5.96], "Te94": [7.27, 7.69, 9.95], "Te96": [1.29, 8.05, 2.27], "Te97": [6.24, 12.01, 10.23], "Te100": [1.04, 8.72, 5.74], "Te101": [2.68, 0.66, 8.65], "Te102": [3.41, 5.05, 3.23], "N103": [-0.15, 5.51, 6.62]}}, {"charge": "−3", "unpaired_electrons": 0, "lowest_of_the_charges_tried_at_fermi_levels": "above 2.27 eV", "formation_energy_in_hse06_ev": 9.4, "formation_energy_in_r2scan_ev": 7.61, "correction_included_in_hse06_ev": 0.24, "bonds_of_the_added_N": "Te at 1.89, Te at 2.07, Te at 2.12 Å", "unpaired_electrons_tried_in_either_method": [0], "starts": {"HSE06": 1, "r²SCAN": 18}, "largest_force_ev_per_angstrom": 0.031, "relaxed_positions_of_atoms_that_moved_over_0.15_angstrom": {"O1": [2.41, 4.5, 6.05], "O2": [4.54, 8.97, 10.56], "O3": [10.88, 4.23, 9.87], "O5": [4.48, 4.37, 7.81], "O6": [0.29, 11.52, 9.13], "O7": [6.66, 4.06, 11.22], "O8": [8.74, 3.01, 3.01], "O9": [8.89, 12.46, 4.05], "O10": [1.36, 6.96, 0.11], "O11": [7.64, 4.96, 6.98], "O12": [11.33, 7.94, 4.62], "O13": [7.95, 9.57, 9.75], "O14": [1.78, 4.28, 10.62], "O15": [10.21, 8.31, 7.73], "O16": [8.8, 2.9, 0.62], "O17": [9.09, 0.65, 8.31], "O18": [0.34, 1.58, 5.02], "O19": [8.7, 5.75, 0.98], "O20": [6.8, 1.46, 10.31], "O22": [9.43, 6.16, 5.39], "O23": [4.21, 7.24, 8.27], "O24": [5.43, 1.78, 7.03], "O25": [9.95, 0.43, 0.33], "O26": [1.77, 9.33, 4.06], "O27": [10.71, 7.74, 1.12], "O28": [4.31, 11.32, 5.43], "O29": [8.34, 9.5, 4.22], "O30": [6.49, 2.32, 1.78], "O31": [1.64, 1.55, 9.95], "O32": [3.02, 8.38, 1.42], "O35": [4.73, 3.91, 3.16], "O36": [8.48, 3.42, 9.1], "O37": [-0.43, -0.54, 6.67], "O38": [5.08, 12.36, 0.48], "O40": [9.57, 10.63, 2.12], "O41": [8.07, 8.71, 0.86], "O42": [9.05, 7.04, 9.93], "O44": [10.08, 3.73, 5.57], "O45": [2.76, 2.28, 7.58], "O47": [6.06, 2.2, 4.4], "O48": [1.51, 6.47, 2.73], "O51": [4.64, 10.09, 8.02], "O53": [4.3, 1.01, 9.52], "O55": [6.96, 7.69, 8.09], "O57": [0.45, 9.83, -0.03], "O58": [2.55, 9.68, 6.67], "O60": [10.97, 2.61, 7.78], "O61": [13.86, 7.58, 6.0], "O62": [10.4, 5.77, 2.97], "O63": [10.7, 1.28, 2.71], "O65": [7.92, 2.45, 6.15], "O66": [0.39, 2.45, 0.88], "O67": [7.53, 11.49, 0.42], "O68": [2.98, 11.06, 9.83], "Te69": [7.56, 4.03, 1.66], "Te70": [1.83, 5.81, 7.26], "Te72": [4.53, 9.61, 6.13], "Te73": [6.7, 1.09, 5.8], "Te74": [8.96, 10.25, 0.23], "Te75": [0.01, 5.51, -0.28], "Te76": [0.51, 11.63, -0.29], "Te77": [11.27, 6.06, 4.81], "Te78": [8.31, 4.44, 5.37], "Te81": [9.29, 7.08, 2.15], "Te82": [5.67, 6.24, 7.59], "Te83": [7.95, 8.99, 6.08], "Te85": [3.33, 9.28, 9.18], "Te86": [10.13, 6.56, 8.18], "Te87": [2.13, 2.91, 0.31], "Te88": [6.61, 3.43, 9.47], "Te89": [10.14, 2.55, 9.55], "Te90": [3.97, 3.16, 6.48], "Te91": [8.91, 1.35, 1.93], "Te94": [7.37, 7.8, 10.03], "Te96": [1.12, 8.01, 1.73], "Te97": [6.23, 12.05, 10.2], "Te99": [0.25, 2.29, 2.96], "Te100": [1.09, 8.78, 5.65], "Te101": [2.67, 0.58, 8.72], "N103": [0.01, 5.72, 6.78]}}]}